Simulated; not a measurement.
{"formula": "Zr5TaSi4", "space_group": "P4/m", "property": "orbital make-up of the electronic states", "method": {"name": "r²SCAN, with Löwdin's projections of the states", "program": "our DFT code", "known_error": "In our tests on 61 crystals, our DFT code and VASP agreed within 0.05 eV on a centre and 1 point on a share nine times in ten, but another choice of orbitals often changes a share by 10 to 60% of itself, and typically moves a centre by 0.1 eV, or by 0.3 for an early metal's d and 0.7 for a metal's p."}, "notes": ["Our DFT code projects the states on free atoms' orbitals, made orthogonal by Löwdin's method, and our own script averages over energy, so counts and shares are approximate.", "A shell's centre is the mean energy of the middle 80% of its filled states, over all its element's atoms, and its marks are the means around their 10% and 90% points. Its count includes its share of the bonds, so a formally empty shell has one too.", "Energies are from the Fermi level, and states are counted down to −17 eV. A shell may have gaps between its marks, so its centre is a mean and needn't be a level. Weight in a distant band can pull a mark far out, and the centre too.", "Densities of states are of both spins, and are converged to about 5%, except beside narrow peaks and in dips. Those at the Fermi level are averaged over about 0.1 eV, so beside a steep edge they take in its tail.", "The rest of the states lies in shells that aren't named, such as most elements' outer s, or in no orbital, as between the atoms. Most metals' empty p shells aren't projected on, so their neighbours' counts and shares take in part of that weight.", "These states are calculated without spin–orbit coupling, which would split Ta 5d."], "structure": {"cell": {"a": 6.978, "c": 3.732}, "sites": [["Zr", "1a", 0, 0, 0], ["Zr", "4k", 0.1794, 0.3296, 0.5], ["Ta", "1c", 0.5, 0.5, 0], ["Si", "4j", 0.1258, 0.6215, 0]], "relaxed_in": "r²SCAN", "starting_structure": "a calculated one, made by putting other elements into a structure from the Materials Project or the Crystallography Open Database and relaxing it with the learned potential PET-OMat"}, "values": {"filled_shells": {"Zr 4d": {"electrons_per_atom": 3.2, "centre_eV": -1.88, "lower_mark_eV": -5.6, "upper_mark_eV": -0.3}, "Ta 5d": {"electrons_per_atom": 4.0, "centre_eV": -1.62, "lower_mark_eV": -4.6, "upper_mark_eV": -0.3}, "Si 3p": {"electrons_per_atom": 3.0, "centre_eV": -3.07, "lower_mark_eV": -5.8, "upper_mark_eV": -1.3}}, "states_at_the_fermi_level_per_eV_per_atom": 0.58, "mean_states_per_eV_per_atom_in_ranges_from_the_fermi_level": {"−1.5 to 0 eV": 0.81, "−0.3 to 0 eV": 0.79, "0 to 0.3 eV": 0.45, "0 to 1.5 eV": 0.39}, "shares_at_the_fermi_level_percent": {"Zr 4d": 68, "Ta 5d": 15, "Si 3p": 7, "the rest": 11}, "states_at_the_fermi_level_per_eV_per_atom_of_its_element": {"Zr 4d": 0.79, "Ta 5d": 0.85, "Si 3p": 0.095}}, "ground_state": {"method": "r²SCAN", "program": "our DFT code", "energy_above_hull_meV_per_atom": 7, "magnetic_order": "none"}, "notes_on_the_results": {"notes": ["Within 1.5 eV of the Fermi level the density of states, per eV and atom and averaged over about 0.1 eV, is highest (1.11) at −1.10 eV. It stays above half of that from −1.63 to +0.03 eV, which reaches beyond those 1.5 eV. Within 1.5 eV of the Fermi level it is lowest (0.22) at +0.75 eV."]}, "run_times": {"this_property": ["Our DFT code, r²SCAN single point with density of states (10 atoms, 250 k-points, 1,800-point k-mesh for the density of states): 22 s on 16 vCPUs (AMD EPYC)."]}}